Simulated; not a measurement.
{"formula": "Ba2YTi3O8", "space_group": "P4/mmm", "property": "relaxed structure and formation energy", "method": {"name": "r²SCAN+U (U = 1.4 eV on Ti)", "program": "dft", "known_error": "On oxides and halides with a U in our tests, it missed measured formation enthalpies by 0.03 eV per atom and volumes by 1% on average. Its competing phases and elements may have used any of our builds. Put on one zero, their energies agreed within 0.13 meV per atom in nine of ten, but about one magnetic run in fifty ended in another state."}, "notes": ["A learned potential took the relaxation's first steps, and DFT finished it. No distortion of lower symmetry was looked for, except any that an order of spins or orbitals brings, so the crystal may be unstable against one.", "The hull is built from a list of measured and predicted phases of these elements, in the same method. Most of those were relaxed by a learned potential and then loosely by DFT, which in a few left the potential's cell as it was.", "The energies of the metals with a U, and of O₂, F₂ and Cl₂, each have a shift that is fitted to measured formation enthalpies.", "The states at the Fermi level are averaged over about 0.1 eV.", "A label such as Ti1 counts that element's sites, in the structure's order.", "The formation energy is relative to bcc Ba, hcp Y (ferromagnetic in r²SCAN, unlike the real metal; the moments lower that metal by about 40 meV per Y atom), Ti's fitted energy and O₂'s fitted energy.", "Our list of phases has no other structure of this formula, so none was compared.", "The relaxed crystal is itself among the listed phases, one from the Materials Project.", "r²SCAN+U can choose the wrong magnetic order, or give one to a crystal that really has none.", "A U can give moments to a compound with one d electron that really has none, as it does the metal SrVO₃, and VO₂, whose ions really pair."], "caution": "Some of these results are doubtful; see the notes after them.", "values": {"formation_energy_eV_per_atom": -3.298, "energy_above_hull_meV_per_atom": 39, "band_gap_eV": 0.0, "states_at_fermi_level_per_eV_per_atom": 0.23, "unenhanced_sommerfeld_coefficient_mJ_per_K2_per_mol_of_atoms": 0.53, "density_g_per_cm3": 5.81, "volume_Å3_per_atom": 12.97, "magnetic_order": "antiferromagnetic", "kind_of_order_is_decided_in_this_method": false, "net_moment_μB_per_formula_unit": 0.0, "dimensions_of_bonding": 3, "is_polar": false, "nearest_neighbours_Å": {"Ti–O": 1.94, "Y–O": 2.47, "Ba–O": 2.79}, "neighbours": {"Ba": "12 O (4 at 2.79, 4 at 2.81 and 4 at 3.08 Å) [BaO₁₂ cuboctahedron]", "Y": "8 O at 2.47 Å [YO₈ cube]", "Ti1": "6 O (4 at 1.98 and 2 at 2.13 Å) [TiO₆ octahedron]", "Ti2": "5 O (1 at 1.94 and 4 at 2.00 Å), 4 Y at 3.28 Å and 1 Ti at 3.42 Å [TiO₅ square pyramid]", "O1 and O2": "2 Ti at 1.94 to 2.13 Å (180° apart) and 4 Ba at 2.79 to 2.81 Å", "O3": "2 Ti at 2.00 Å (166° apart), 2 Y at 2.47 Å and 2 Ba at 3.08 Å"}, "shortest_distances_of_other_pairs_Å": {"Ba–Ti": 3.42, "Ba–Y": 3.82, "Ba–Ba": 3.91, "Y–Y": 3.96}, "lowest_mixture_of_other_formulas": [{"formula": "BaTiO3", "space_group": "R3m", "share_of_atoms": 0.714, "formation_energy_eV_per_atom": -3.412, "structure_is_from": "the Materials Project"}, {"formula": "Y2O3", "space_group": "Ia-3", "share_of_atoms": 0.119, "formation_energy_eV_per_atom": -3.96, "structure_is_from": "the Materials Project"}, {"formula": "YTiO3", "space_group": "Pnma", "share_of_atoms": 0.119, "formation_energy_eV_per_atom": -3.595, "structure_is_from": "the Materials Project"}, {"formula": "Ti", "share_of_atoms": 0.048}], "energy_above_that_mixture_meV_per_atom": 39}, "structure": {"cell": {"a": 3.964, "c": 11.554}, "sites": [["Ba", "2g", 0, 0, 0.3306], ["Y", "1a", 0, 0, 0], ["Ti", "1d", 0.5, 0.5, 0.5], ["Ti", "2h", 0.5, 0.5, 0.1478], ["O", "2e", 0, 0.5, 0.5], ["O", "2h", 0.5, 0.5, 0.3161], ["O", "4i", 0, 0.5, 0.127]], "relaxed_in": "r²SCAN+U (U = 1.4 eV on Ti)", "before_relaxation": {"source": "a calculated one from the Materials Project", "space_group": "P4/mmm", "cell": {"a": 3.993, "c": 11.585}, "sites": [["Ba", "2g", 0, 0, 0.3301], ["Y", "1a", 0, 0, 0], ["Ti", "1d", 0.5, 0.5, 0.5], ["Ti", "2h", 0.5, 0.5, 0.1478], ["O", "2e", 0, 0.5, 0.5], ["O", "2h", 0.5, 0.5, 0.3165], ["O", "4i", 0, 0.5, 0.1278]]}}, "notes_on_the_results": {"notes": ["Through its 12 O, Ba shares faces with 5 Ba, 1 Y and 8 Ti, and corners with 8 Ba and 4 Y. Through its 8 O, Y shares faces with 2 Ba, edges with 4 Y and 8 Ti, and corners with 8 Ba. Through its 6 O, Ti1 shares faces with 8 Ba, and corners with 6 Ti (Ti–O–Ti 180°). Through its 5 O, Ti2 shares faces with 4 Ba, edges with 4 Y, and corners with 5 Ti (Ti–O–Ti 166 to 180°).", "The lowest calculated mixture of competing phases rests on the fitted energy of Ti, with which that metal's compounds are usually off by 0.1 eV for each of its atoms, and seldom by over 0.3. Alloys and other metal-rich compounds of Ti are left out in r²SCAN+U, and one of them might lower the mixture.", "The magnetic order is undecided, since the lowest states are too close to rank with confidence.", "Occupations of the d shells' natural orbitals, out of 1 for each spin, with U = 1.4 eV on Ti: Ti1, majority 0.43 × 2, 0.27, 0.23, 0.16 and minority 0.25, 0.22, 0.14, 0.12 × 2; Ti2, majority 0.41, 0.36, 0.24, 0.22 × 2 and minority 0.33, 0.23, 0.14 × 2, 0.12.", "The electrons with a U may settle in several states, and this is the lowest that a search found in this cell.", "The crystal comes out as a metal with its U, which suits insulators: a U favours moments, and an order of charges or orbitals that would open a gap can be missed."]}, "run_times": {"relaxation_and_ground_state": ["r²SCAN+U single point, 5 runs (14 atoms): from 8 s (144 k-points, light settings) to 27 s (144 k-points, spin-polarised, light settings) on 4 vCPUs (AMD EPYC), summing to 92 s.", "r²SCAN+U single point, 12 runs (spin-polarised): from 15 s to 51 s (both of those: 28 atoms, 72 k-points, light settings) on 16 vCPUs (AMD EPYC), summing to 5.2 min.", "r²SCAN+U search for the lowest filling of the orbitals, 2 runs (16 k-points, spin-polarised, light settings): 23 s (28 atoms) and 49 s (14 atoms) on 4 vCPUs (AMD EPYC).", "r²SCAN+U relaxation (14 atoms, 200 k-points, spin-polarised, 10 steps): 2.5 min on 16 vCPUs (AMD EPYC).", "r²SCAN+U single point, 5 runs (spin-polarised, light settings): from 21 s to 1.9 min (both of those: 28 atoms, 25 k-points) on 4 vCPUs (AMD EPYC), summing to 4.1 min.", "r²SCAN+U single point (28 atoms, 72 k-points, spin-polarised, light settings): 52 s on 16 vCPUs (AMD EPYC).", "r²SCAN+U relaxation (28 atoms, 98 k-points, spin-polarised, 6 steps): 35 s on 16 vCPUs (AMD EPYC).", "r²SCAN+U single point with band energies (28 atoms, 324 k-points, bands at 77 k-points, spin-polarised): 55 s on 16 vCPUs (AMD EPYC).", "Together these used 3.1 vCPU-hours."]}}